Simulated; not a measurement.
{"formula": "CaTi2O5", "space_group": "Pbam", "property": "doping limits", "method": {"name": "r²SCAN supercells of the charged native defects, at one k-point, corrected for their size, and set against HSE06's band edges", "program": "VASP 6.6.1, with our DFT code for the band edges and the permittivity, and pydefect 0.10.1 for the correction", "known_error": "Where two crystals' limits differed by 0.75 eV or more, the one with the lower value had reached the higher measured carrier density in 26 of 26 p-type pairs, mostly against three oxides, and 36 of 47 n-type ones, and in wide gaps the limits can be too hopeful by 0.7 eV or more."}, "notes": ["The limits are from vacancies of Ca, Ti and O; interstitial Ca, Ti and O; the antisites O on Ca, O on Ti, Ca on O, Ti on O, Ti on Ca and Ca on Ti. Of the sites of O, only three were calculated. Net charges are in brackets, with any spin. With its electrons paired, each is taken at its usual charges, or, if it has none, at growing charges of both signs, up to one that is too great for it, and beyond 4 only as far as its ions' full charges lead. Unpaired electrons are tried where one of those states has a level for them. A listed state needn't be the defect's stable one anywhere in the gap, and at a high charge may include carriers that the host traps beside it. The supercell has 64 atoms, and its images lie 9.6 Å apart. There, at one mean-value k-point, away from Γ, VASP relaxed 89 defect structures with PBEsol, and then, with r²SCAN, each defect's best at each charge that it held. A relaxation stops, often at its first step in the second functional, once it is predicted to gain under 4 meV more in the first or 8 meV in the second, and that gain is counted. One that runs out of steps may have up to 50 meV left. The size correction (after Kumagai and Oba) uses a static permittivity of 15 to 44 by axis.", "A limit is the Fermi level at which the first of these native defects costs nothing, and says nothing of whether a dopant dissolves or is shallow.", "Aligned by the mean electrostatic potential, HSE06's valence-band top lies 0.66 eV below r²SCAN's, and its conduction-band bottom 0.56 eV above r²SCAN's, whose gap is 3.07 eV with the supercell's settings. HSE06 can make a gap this wide too narrow, and both limits too hopeful. In our tests the limits were up to 0.7 eV too hopeful in main-group oxides and nitrides, and the gaps fell shortest in salts, while those of titanates and a tantalate were about right. The chemical potentials are bounded by the crystal's competing phases, calculated in our DFT code with r²SCAN at 0 K, and by O₂ at 1000 K and 1 bar, with free energies from CODATA and the NIST-JANAF tables. Any lower form of its own formula is ignored.", "The remaining notes are on the crystal's structure and ground state.", "In a wide-gap oxide of Ti, V, Nb, Ta, Mo or W, the gap in r²SCAN is typically 0 to 15% below the measured edge of absorption, by our tests."], "structure": {"cell": {"a": 7.559, "b": 8.531, "c": 5.854}, "sites": [["Ca", "4g", 0.1362, 0.3353, 0], ["Ti", "4e", 0, 0, 0.2407], ["Ti", "4h", 0.1152, 0.6424, 0.5], ["O", "4f", 0, 0.5, 0.2871], ["O", "4g", 0.1566, 0.0564, 0], ["O", "4h", 0.1585, 0.0742, 0.5], ["O", "8i", 0.1046, 0.7946, 0.2606]], "relaxed_in": "r²SCAN", "starting_structure": "a guess, made by putting other elements into another crystal's structure, and relaxing or resizing it with learned potentials"}, "values": {"host_band_gap_eV": 4.29, "p_type_limit_above_valence_band_eV": 1.59, "n_type_limit_below_conduction_band_eV": null, "growth_for_these_limits": "the best for each doping"}, "ground_state": {"method": "r²SCAN", "program": "our DFT code", "energy_above_hull_meV_per_atom": 0, "magnetic_order": "none"}, "notes_on_the_results": {"notes": ["p-type limit: 1.59 eV, counted from the valence-band top into the gap. With the Fermi level there, the O vacancy (2+) costs nothing. This is in the growth that favours p-type doping most, with chemical potentials, counted from the elements at 0 K, of −6.10 eV for Ca, −7.83 eV for Ti and −1.10 eV for O, in equilibrium with O₂ gas at 1000 K and 1 bar and solid CaTiO₃ from the Materials Project.", "In that growth, with the Fermi level at the valence-band top, the formation energies, in the order in which the donors would pin it, are −3.17 eV for the O vacancy (2+), −3.11 eV for Ti on Ca (2+), −4.22 eV for Ti on Ca (3+, spin 1/2), −7.56 eV for Ti on O (6+), −5.01 eV for interstitial Ti (4+), −4.94 eV for Ti on O (5+, spin 1/2), −3.69 eV for Ca on O (4+), −1.63 eV for Ti on O (4+), −1.19 eV for interstitial Ti (3+, spin 1/2), −0.49 eV for interstitial Ca (2+), −0.28 eV for interstitial Ca (3+, spin 1/2), 1.27 eV for Ca on O (3+, spin 1/2), 4.48 eV for O on Ti (3+, spin 1/2), 3.94 eV for O on Ca (2+), 4.57 eV for Ca on O (2+), 5.04 eV for O on Ti (2+), 5.85 eV for Ti on O (2+), 4.28 eV for O on Ca (+, spin 1/2) and 5.49 eV for O on Ti (+, spin 1/2). Where a defect costs more at a greater charge, by these energies it never takes that charge with the Fermi level in the gap. Around the O vacancy (2+), its 2 nearest Ti (at first 1.95 Å away) move about 0.25 Å outwards.", "n-type limit: not settled, since the whole cell rearranged around one form of O on Ca (4−), which might pin first. The structures that did settle put it at −0.59 eV or more, counted from the conduction-band bottom into the gap. Only with the Fermi level at that value would the Ca vacancy (2−) cost nothing. This is with chemical potentials, counted from the elements at 0 K, of −2.98 eV for Ca, −1.58 eV for Ti and −4.23 eV for O, in equilibrium with solid CaTiO₃ from the Materials Project and solid Ti₄O₇ from the Materials Project.", "In that growth, with the Fermi level at the conduction-band bottom, the formation energies, in the order in which the acceptors would pin it, are 1.17 eV for the Ca vacancy (2−), 2.49 eV for the Ti vacancy (4−), 1.43 eV for interstitial O (2−), 3.13 eV for O on Ca (4−), 1.63 eV for Ca on Ti (2−), 4.92 eV for the Ti vacancy (3−, spin 1/2), 5.36 eV for O on Ca (3−, spin 1/2), 8.12 eV for O on Ti (4−), 6.32 eV for O on Ca (2−), 10.02 eV for O on Ti (3−, spin 1/2), 3.58 eV for interstitial O (−, spin 1/2), 11.38 eV for O on Ti (2−), 8.90 eV for O on Ca (−, spin 1/2) and 13.48 eV for O on Ti (−, spin 1/2). Around the Ca vacancy (2−), its 8 nearest O (at first 2.38 to 2.62 Å away) move by up to 0.2 Å outwards.", "O on Ca (4+), O on Ca (3+) and O on Ti (4+) are left out, since each doesn't hold that charge here, and takes electrons from the valence band or from distant atoms. Ti on O (3+), O on Ti (6−), O on Ti (5−), Ca on O (2−), Ca on O (−), Ti on O (2−) and Ti on O (−) are left out, since each doesn't hold that charge here, and gives electrons to the conduction band or to distant atoms. Whether a defect holds a charge was tested only in PBEsol or r²SCAN, so a state that is left out might be held with the Fermi level between r²SCAN's band edge and HSE06's. A hole or an electron in a wide orbital that is made of a band's own states is taken to move with that band's edge from r²SCAN to HSE06. The formation energies above include that change, which is 0.66 eV for interstitial Ca (3+, spin 1/2) and 0.56 eV for interstitial Ti (3+, spin 1/2)."]}, "run_times": {"this_property": ["Our DFT code, r²SCAN single point (32 atoms, 24 k-points): 18 s on 4 vCPUs (AMD EPYC).", "Our DFT code, HSE06 single point with band energies (32 atoms, 16 k-points, bands at 4 k-points): 3.1 min on 16 vCPUs (AMD EPYC).", "Our DFT code, r²SCAN single point with band energies (32 atoms, 54 k-points, bands at 4 k-points): 24 s on 4 vCPUs (AMD EPYC).", "Our DFT code, r²SCAN DFPT Γ-point phonons, permittivity and Born charges with their ground state (32 atoms, 24 k-points, further k-points of its own for the field's response): 92 s on 16 vCPUs (AMD EPYC).", "pydefect, finite-size charge corrections, 122 runs: 2 to 3 s each on 4 vCPUs, summing to 4.6 min.", "Its runs, timed or not, include those on the perfect crystal, and any on an element, but not those behind its hull of competing phases."]}}